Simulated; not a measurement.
{"formula": "PbLa2Br2", "space_group": "P-3m1", "property": "spin–orbit splittings at the band edges", "method": {"name": "r²SCAN with spin–orbit coupling", "program": "dft", "known_error": "In our tests on 11 semiconductors with no atom heavier than tellurium, r²SCAN's split-off energies were typically 5% under the measured ones (in Carrier and Wei, arXiv:cond-mat/0403409), while its gaps are usually too narrow, and its spin splittings have had only one test against measurement (Sakano et al., arXiv:1205.3005)."}, "notes": ["The bands, and so the gap, were made self-consistent with spin–orbit coupling, with no atom moved.", "The crystal has an inversion, which with time reversal keeps every level twofold, so no band's spins are split.", "The remaining notes are on the crystal's structure and ground state.", "The ground state's two gaps alone don't show whether spin–orbit coupling has inverted the bands.", "Without spin–orbit coupling, the gap in r²SCAN+rVV10 of a compound of Pb, Bi or Po can be far wider than the real one, as it is in PbTe and Bi₂Te₃.", "With spin–orbit coupling a gap in r²SCAN+rVV10 is usually too narrow, unless the bands are inverted, so it needn't be nearer the real one than the gap without."], "caution": "Some of these results are doubtful; see the notes after them.", "structure": {"cell": {"a": 4.614, "c": 9.538}, "sites": [["Pb", "1a", 0, 0, 0], ["La", "2d", "1/3", "2/3", 0.1918], ["Br", "2d", "1/3", "2/3", 0.64]], "relaxed_in": "r²SCAN+rVV10", "starting_structure": "a calculated one from the Open Quantum Materials Database"}, "values": {"r²SCAN_gap_without_the_coupling_eV": 0.45, "r²SCAN_gap_with_the_coupling_eV": 0.17, "valence_top_at": "Γ", "conduction_bottom_at": "M", "valence_spin_splitting_meV": 0, "valence_spin_splitting_coefficient_α_eV_Å": 0, "conduction_spin_splitting_meV": 0, "conduction_spin_splitting_coefficient_α_eV_Å": 0}, "ground_state": {"method": "r²SCAN+rVV10", "program": "dft", "energy_above_hull_meV_per_atom": 11, "magnetic_order": "none"}, "notes_on_the_results": {"notes": ["In so narrow a gap the coupling may have inverted the bands, which this calculation doesn't check.", "Without the coupling, the valence edge at Γ has three levels within 907 meV. With it, the second pair of levels there lies 432 meV lower than the first, and the third 1.49 eV lower. The closest fit to one threefold level has a split-off energy of 966 meV. That doesn't count as a value, since levels so far apart may be unrelated, and fit by chance.", "Without the coupling, the conduction edge isn't a threefold level that lies clear of the other bands, so it gets no split-off energy."]}, "run_times": {"this_property": ["r²SCAN single point (5 atoms, 75 k-points): 5 s on 4 vCPUs (Intel Xeon Platinum 8488C).", "r²SCAN single point (5 atoms, 243 k-points): 7 s on 4 vCPUs (AMD EPYC).", "r²SCAN single point with band energies, 2 runs (5 atoms, 196 k-points): 7 s (bands at 22 k-points) and 9 s (bands at 113 k-points) on 4 vCPUs (AMD EPYC).", "r²SCAN+SOC single point with band energies (5 atoms, 108 k-points, with a search for the band edges over many further k-points): 7 s on 16 vCPUs (AMD EPYC).", "Together these used 3.7 vCPU-minutes."]}}